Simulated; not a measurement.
{"material": "Hf0.5Zr0.5O2 with Y on 12.5% of the cation sites and compensating vacancies on 3.12% of the O sites, as a (001) film at -2% biaxial strain", "series": ["Hf0.5Zr0.5O2 with 2n Y on cation sites and n anion vacancies, in a cell of 32 formula units, as a (001) film at -2% strain: the number n changes", "Hf0.5Zr0.5O2 with 4 X on cation sites and 2 anion vacancies, in a cell of 32 formula units, as a (001) film at -2% strain: the element X changes", "Hf0.5Zr0.5O2 with 4 Y on cation sites and 2 anion vacancies, in a cell of 32 formula units, as a (001) film: the strain changes", "Fluorite oxides with 4 Y on cation sites and 2 anion vacancies, in a cell of 32 formula units, as a (001) film at -2% strain: the host changes"], "method": "Plane-wave PAW DFT in our DFT code, with static nuclei, in a neutral periodic cell of 32 formula units, Hf14Zr14Y4O62. Structures were searched with the learned potential PET-MAD, which also proposed the steps, and relaxed on r²SCAN+rVV10's forces at the k-point (¼, ¼, ¼). Values in r²SCAN, PBEsol and LDA are each relaxed again in that functional, on its own lattice, and HSE06's are single points on the r²SCAN+rVV10 structures. Energies, gaps and charges are taken on four k-points that include Γ, after a search for lower electronic states, which also tries spin in the main method, and in the others if the gap is narrow. A gap is between the last filled and the first empty level there, a defect's included. The smooth cutoff is centred at 570 eV, or 510 eV in HSE06. The film is a bulk cell with no surfaces, whose plane is held at this strain from the same composition's stress-free polar phase (positive is tensile). It can stretch and shear out of that plane. The polar phase's long axis is a, its polar and spacer layers alternate along b, and its polar axis is c. Space groups are those of the pure oxides. The starting state was tested for a plateau by relaxing its atoms further, towards 0.001 eV/Å, and then its cell if they moved, and any fall of over 0.5 meV per formula unit was kept. The reversed states and any minimum on a route weren't tested so. The cations are in one fixed quasi-random arrangement. Coordinations are Hoppe's effective ones, with their weighted bond lengths. The dopants' and vacancies' sites aren't searched again in the reversed state, so it can differ in energy. Uniform reversal is a climbing elastic band on which the rows of anions along c are held in step, as is the ions' net shift along a and b. The atoms are otherwise free. A barrier is its top over the starting state. That top wasn't tested for a second unstable direction, so a lower way may lie beside it. The polarisation is half the charge that a reversal moves along c, by Berry phases. Those phases, and the images' and the reversed state's energies, are at (¼, ¼, ¼). The steepest slope is the field along c at which the band's own path would run downhill throughout. Nothing is relaxed in a field, so it only estimates the intrinsic coercive field. Real films switch by nuclei and moving walls, at lower fields. The free path holds no atoms, and its barrier depends on the cell's size. It was searched with PET-MAD, on which its way between the saddles rests. The other methods have only the saddle that is highest in the main one.", "known_errors": ["The checks against measurements give mean differences, for r²SCAN+rVV10 unless another method is named. Our marks were set beforehand. A value's is in brackets, and changes between compositions or stresses have to be within 50% of their size, with 80% going the right way.", "The polarisation by the tetragonal route, against spontaneous ones inferred from Y-doped HfO2 films: 12% off on 3 values (mark 20%). This met our marks.", "That polarisation, against √3 times the remanent one of (111) HfO2 films with Ce, Y or Zr: 2.1 times as large on 5 values (mark 20%); the changes are 46% off; 2 of 2 go the right way. This missed our marks. A remanent value counts only the part of a film that is polar and switches.", "The steepest slope of a uniform reversal's energy against its polarisation, on the route where it's least, against the coercive fields along c of (111) HfO2 films with Ce, Y or Zr: 7.7 times as large on 5 values (mark 50%). This missed our marks. Films switch by nuclei and moving walls.", "Barriers have no measured values. Other dopants weren't checked, nor the effects of vacancies or strain.", "VASP's r²SCAN+rVV10 differs by 4% on 22 barriers (of 74 meV per formula unit on average).", "In undoped crystals, on 24 barriers (of 106 meV per formula unit on average), the differences from the RPA are 5% for r²SCAN+rVV10, 7% for r²SCAN, 5% for PBEsol, 9% for LDA and 12% for HSE06.", "The free path is searched twice, the second time harder, and the lower sound one is kept. ", "Our DFT code warns that the Berry phases' mesh is coarse, but 2×2×4 k-points changed 15 polarisations by 0.3% at most.", "Another quasi-random arrangement of the dopants changed 48 uniform barriers by 11% on average, and 37 meV per formula unit at most."], "doubts": ["Some of these results are doubtful; see the notes after them."], "starting_state": {"r²SCAN+rVV10": {"a_b_c_A": [5.15, 4.977, 5.197], "angles_deg": [89.4, 89.9, 90.0], "volume_per_cation_site_A3": 33.31, "by_element": {"Y": {"coordination": 6.8, "bond_A": 2.27, "bader_charge_e": 2.24}, "Hf": {"coordination": 6.5, "bond_A": 2.107, "bader_charge_e": 2.71}, "Zr": {"coordination": 6.6, "bond_A": 2.129, "bader_charge_e": 2.68}, "O": {"coordination": 3.4, "bond_A": 2.13, "bader_charge_e": -1.36}}, "mean_anion_shifts_from_fluorite_A": {"tetragonal_along_a": 0.29, "polar_along_c": 0.238, "antipolar_along_c": 0.232}, "mean_stress_in_the_plane_GPa": -9.2}, "gap_eV": {"r²SCAN+rVV10": 4.26, "HSE06": 5.4}}, "uniform_reversal": {"by the tetragonal structure": {"motion": "The threefold oxygens go back through their fluorite sites, and the same layers end polar.", "no_band_to_a_reversed_state": "In r²SCAN+rVV10 the reversed state relaxed to a structure nearer to the tetragonal phase. It ended 0.22 Å rms from the pure tetragonal phase, with 0 atoms over 0.7 Å from its sites, and 16% of the way to the polar phase.", "r²SCAN+rVV10": {"tetragonal_minimum": "yes", "anions'_mean_travel_against_the_cations_A": 0.205, "effective_charge_of_an_anion_over_that_travel_e": -2.02, "images": {"charge_switched_uC_per_cm2": [0.0, 5.2, 11.1, 17.2, 25.4, 33.2, 38.6], "largest_force_left_eV_per_A": 0.04}}, "top": {"r²SCAN+rVV10": {"a_b_c_A": [5.15, 4.977, 5.184], "angles_deg": [89.7, 90.0, 90.0], "volume_per_cation_site_A3": 33.22, "by_element": {"Y": {"coordination": 6.9, "bond_A": 2.27, "bader_charge_e": 2.25}, "Hf": {"coordination": 6.5, "bond_A": 2.111, "bader_charge_e": 2.72}, "Zr": {"coordination": 6.6, "bond_A": 2.136, "bader_charge_e": 2.69}, "O": {"coordination": 3.4, "bond_A": 2.137, "bader_charge_e": -1.37}}, "mean_anion_shifts_from_fluorite_A": {"tetragonal_along_a": 0.23, "polar_along_c": 0.139, "antipolar_along_c": 0.117}, "mean_stress_in_the_plane_GPa": -8.5}, "gap_eV": {"r²SCAN+rVV10": 4.38, "HSE06": 5.52}}}, "with the layers changing roles": {"motion": "The spacer layers turn polar as the polar ones turn into spacers. Halfway is the Pbcn structure, or the tetragonal one where the antipolar shift vanishes.", "no_band_to_a_reversed_state": "In r²SCAN+rVV10 the reversed state relaxed to a structure nearer to the tetragonal phase. It ended 0.22 Å rms from the pure tetragonal phase, with 0 atoms over 0.7 Å from its sites, and 16% of the way to the polar phase."}, "across the cation planes": {"motion": "The threefold oxygens go on through a plane of cations, by the Pbcm structure. That moves charge the opposite way to the other two routes.", "polarisation_uC_per_cm2": {"r²SCAN+rVV10": 74.0, "r²SCAN": 72.0, "PBEsol": 75.9}, "steepest_slope_as_a_field_there_and_back_MV_per_cm": {"r²SCAN+rVV10": [23.3, 29.9], "r²SCAN": [23.5, 30.5], "PBEsol": [22.5, 26.7]}, "r²SCAN+rVV10": {"anions'_mean_travel_against_the_cations_A": 0.809, "effective_charge_of_an_anion_over_that_travel_e": -1.96, "images": {"charge_switched_uC_per_cm2": [0.0, 7.1, 12.9, 21.6, 34.6, 48.9, 65.1, 78.9, 92.4, 105.3, 117.4, 124.5, 131.8, 139.4, 148.0], "largest_force_left_eV_per_A": 0.04}}, "top": {"r²SCAN+rVV10": {"a_b_c_A": [5.15, 4.977, 5.197], "angles_deg": [88.9, 90.2, 90.0], "volume_per_cation_site_A3": 33.3, "by_element": {"Y": {"coordination": 6.6, "bond_A": 2.264, "bader_charge_e": 2.24}, "Hf": {"coordination": 6.0, "bond_A": 2.092, "bader_charge_e": 2.69}, "Zr": {"coordination": 6.3, "bond_A": 2.129, "bader_charge_e": 2.67}, "O": {"coordination": 3.1, "bond_A": 2.115, "bader_charge_e": -1.35}}, "mean_anion_shifts_from_fluorite_A": {"tetragonal_along_a": 0.352, "polar_along_c": 0.598, "antipolar_along_c": 0.602}, "mean_stress_in_the_plane_GPa": -5.3}, "gap_eV": {"r²SCAN+rVV10": 3.66, "HSE06": 4.76}}}}, "lowest_free_path_found": {"search": "PET-MAD relaxed 2 paths, towards 1 reversed state. The one that was kept, by its r²SCAN+rVV10 top, began as the route across the cation planes, taken by single rows of oxygen. It has 14 high summits in PET-MAD, of which r²SCAN+rVV10 refined 1.", "r²SCAN+rVV10": {"barrier_eV_per_cell": 1.66, "barrier_over_the_lowest_uniform_one": 0.35, "rows_of_oxygen_at_the_top": {"under a fifth of the way": 0, "on their way": 1, "over four fifths of the way": 7}}, "top": {"r²SCAN+rVV10": {"a_b_c_A": [5.15, 4.977, 5.202], "angles_deg": [91.0, 89.1, 90.0], "volume_per_cation_site_A3": 33.32, "by_element": {"Y": {"coordination": 6.5, "bond_A": 2.254, "bader_charge_e": 2.23}, "Hf": {"coordination": 6.6, "bond_A": 2.113, "bader_charge_e": 2.72}, "Zr": {"coordination": 6.5, "bond_A": 2.129, "bader_charge_e": 2.68}, "O": {"coordination": 3.4, "bond_A": 2.131, "bader_charge_e": -1.36}}, "mean_anion_shifts_from_fluorite_A": {"tetragonal_along_a": 0.217, "polar_along_c": 0.982, "antipolar_along_c": 0.99}, "mean_stress_in_the_plane_GPa": -8.2}, "gap_eV": {"r²SCAN+rVV10": 4.08, "HSE06": 5.21}}}, "r²SCAN+rVV10_structure_at_the_top_across_the_cation_planes": {"cell_A": [[10.3, 0.0, 0.0], [0.0, 9.955, 0.0], [-0.036, 0.197, 10.392]], "fractional_positions": {"Y": "0.0093 0.0052 0.9861; 0.2400 0.5091 0.2123; 0.5099 0.5142 0.4813; 0.4907 0.7519 0.7386", "Hf": "0.0185 0.0079 0.4907; 0.9841 0.2366 0.7310; 0.0177 0.5100 0.5014; 0.9872 0.7281 0.2319; 0.2497 0.2344 0.4624; 0.2476 0.7283 0.4750; 0.4834 0.2419 0.2230; 0.4908 0.2319 0.7344; 0.5111 0.5163 0.9787; 0.4895 0.7361 0.2166; 0.7339 0.0181 0.7087; 0.7645 0.2263 0.9649; 0.7777 0.2510 0.4652; 0.7666 0.7313 0.9677", "Zr": "0.9865 0.2379 0.2326; 0.0124 0.5084 0.9843; 0.9804 0.7417 0.7384; 0.2326 0.0072 0.2121; 0.2371 0.0155 0.7242; 0.2647 0.2387 0.9684; 0.2421 0.5102 0.7261; 0.2624 0.7465 0.9666; 0.5177 0.0082 0.9969; 0.5230 0.0350 0.4816; 0.7396 0.0074 0.2299; 0.7342 0.5122 0.2495; 0.7284 0.5081 0.7185; 0.7690 0.7402 0.4702", "O": "0.1305 0.1666 0.1051; 0.1238 0.1275 0.3514; 0.1244 0.1564 0.6007; 0.1267 0.1439 0.8460; 0.0430 0.4224 0.1870; 0.2318 0.4267 0.5195; 0.0588 0.4202 0.6992; 0.1922 0.4239 0.9810; 0.1213 0.6646 0.0974; 0.1206 0.6303 0.3587; 0.1225 0.6561 0.6079; 0.1250 0.6369 0.8496; 0.0533 0.9155 0.2027; 0.2282 0.9247 0.4954; 0.0523 0.9288 0.6938; 0.2102 0.9338 0.9937; 0.3760 0.1067 0.1035; 0.3809 0.0983 0.3526; 0.3777 0.1496 0.5940; 0.3836 0.0964 0.8558; 0.3157 0.3279 0.2990; 0.3227 0.3300 0.7828; 0.4294 0.3435 0.0467; 0.3805 0.6172 0.0951; 0.3794 0.6366 0.3554; 0.3682 0.6363 0.6037; 0.3770 0.5917 0.8545; 0.3136 0.8320 0.2177; 0.2895 0.8332 0.7649; 0.4622 0.8245 0.9609; 0.6282 0.1579 0.1043; 0.6263 0.1592 0.3550; 0.6299 0.1735 0.5930; 0.6250 0.1264 0.8511; 0.5541 0.4240 0.2694; 0.7116 0.4353 0.4796; 0.5438 0.4194 0.6897; 0.6680 0.3965 0.9391; 0.6280 0.6319 0.1019; 0.6269 0.6638 0.3500; 0.6315 0.6591 0.5983; 0.6313 0.6373 0.8551; 0.5543 0.9269 0.2257; 0.6909 0.9277 0.4759; 0.5372 0.9549 0.6719; 0.7073 0.9184 0.0168; 0.8712 0.1201 0.1095; 0.8793 0.0907 0.3575; 0.8768 0.1069 0.5967; 0.8655 0.0962 0.8424; 0.8047 0.3266 0.2636; 0.9724 0.3228 0.4577; 0.8075 0.3251 0.7111; 0.9381 0.3243 0.9477; 0.8695 0.6088 0.1024; 0.8828 0.5931 0.3581; 0.8775 0.6094 0.6038; 0.8716 0.5855 0.8466; 0.8115 0.8235 0.2550; 0.9574 0.8239 0.4696; 0.7893 0.8318 0.7393; 0.9486 0.8070 0.9361"}}, "notes_on_the_results": {"doubts": ["In LDA, the polar phase relaxed to a structure nearer to the tetragonal phase. It ended 0.20 Å rms from the pure tetragonal phase, with 0 atoms over 0.7 Å from its sites, and 16% of the way to the polar phase."]}, "run_times": ["tighter r²SCAN+rVV10 relaxations of the phases in our DFT code, 6 runs (94 atoms): 58 to 109 s each on 8 vCPUs (AMD EPYC, AMD EPYC 9755).", "one route's r²SCAN+rVV10 relaxations and elastic bands in our DFT code, with starts and steps from PET-MAD, 3 runs (94 atoms): 460 to 1,245 s each on 8 vCPUs (AMD EPYC 9755).", "a search for paths with PET-MAD, and its r²SCAN+rVV10 saddles in our DFT code, 2 runs (94 atoms): 1,008 to 1,386 s each on 16 vCPUs (AMD EPYC 9755).", "r²SCAN+rVV10 single points in our DFT code, with a search for lower electronic states and Bader charges (94 atoms): 2,647 s on 8 vCPUs (AMD EPYC 9755).", "the phases, bands and saddle relaxed again in r²SCAN, in our DFT code, with steps from PET-MAD (94 atoms): 1,989 s on 8 vCPUs (AMD EPYC 9755).", "tighter r²SCAN relaxations of the phases in our DFT code (94 atoms): 305 s on 8 vCPUs (AMD EPYC 9755).", "r²SCAN single points in our DFT code, with a search for lower electronic states (94 atoms): 570 s on 8 vCPUs (AMD EPYC 9755).", "the phases, bands and saddle relaxed again in PBEsol, in our DFT code, with steps from PET-MAD (94 atoms): 942 s on 8 vCPUs (AMD EPYC 9755).", "tighter PBEsol relaxations of the phases in our DFT code (94 atoms): 225 s on 8 vCPUs (AMD EPYC 9755).", "PBEsol single points in our DFT code, with a search for lower electronic states (94 atoms): 157 s on 8 vCPUs (AMD EPYC 9755).", "the phases, bands and saddle relaxed again in LDA, in our DFT code, with steps from PET-MAD (94 atoms): 486 s on 8 vCPUs (AMD EPYC 9755).", "tighter LDA relaxations of the phases in our DFT code (94 atoms): 151 s on 8 vCPUs (AMD EPYC 9755).", "LDA single points in our DFT code, with a search for lower electronic states (94 atoms): 86 s on 8 vCPUs (AMD EPYC 9755).", "HSE06 single points in our DFT code, with a search for lower electronic states (94 atoms): 64 s on one H100.", "r²SCAN+rVV10 single points in our DFT code, with a search for lower electronic states and Berry phases (94 atoms): 1,184 s on 8 vCPUs (AMD EPYC 9755).", "r²SCAN single points in our DFT code, with a search for lower electronic states and Berry phases (94 atoms): 951 s on 8 vCPUs (AMD EPYC 9755).", "PBEsol single points in our DFT code, with a search for lower electronic states and Berry phases (94 atoms): 208 s on 8 vCPUs (AMD EPYC 9755)."]}